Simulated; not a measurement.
{"formula": "CsYbP2O7", "space_group": "P2_1/c", "property": "band gap and magnetic moments under pressure", "method": {"name": "r²SCAN, from cells of slightly less and more volume with the shape and atoms relaxed, at 0 K", "program": "dft", "known_error": "In our tests of r²SCAN on nine mostly stiff crystals without moments, the gap's dE/d ln V was on average 1.0 eV from the measured one and its dE/dP 7 meV per GPa, though a soft crystal's error per GPa can be many times that, and those tests say nothing of a magnet's slopes."}, "notes": ["The slopes leave out spin–orbit coupling, which can change them.", "The remaining notes are on the crystal's structure and ground state.", "r²SCAN binds trivalent Yb too weakly, by about 0.6 eV for each Yb atom beyond its usual error, and divalent YbCl₂ by 0.4, in our tests against measurement. It also puts Yb's filled 4f levels too high, which narrows the gap of a compound of divalent Yb or closes it.", "Beside the open 4f shell of trivalent Ce, Eu or Yb, the gap in r²SCAN usually opens at the 4f levels, and was 4 to 8 times too narrow in our tests on five oxides.", "With spin–orbit coupling a gap in r²SCAN is usually too narrow, so it needn't be nearer the real one than the gap without.", "r²SCAN can choose the wrong magnetic order, or give one to a crystal that really has none."], "caution": "Some of these results are doubtful; see the notes after them.", "structure": {"cell": {"a": 7.88, "b": 10.805, "c": 8.756, "beta": 104.29}, "sites": [["Cs", "4e", 0.1976, 0.1908, 0.0512], ["Yb", "4e", 0.2369, 0.5997, 0.2545], ["P", "4e", 0.1314, 0.5961, 0.8235], ["P", "4e", 0.4276, 0.6298, 0.6835], ["O", "4e", -0.0021, 0.4974, 0.2704], ["O", "4e", 0.0863, 0.7267, 0.7607], ["O", "4e", 0.1519, 0.5864, 0.9986], ["O", "4e", 0.3193, 0.5597, 0.7933], ["O", "4e", 0.3295, 0.6046, 0.5148], ["O", "4e", 0.3917, 0.0717, 0.7712], ["O", "4e", 0.4378, 0.734, 0.2281]], "relaxed_in": "r²SCAN", "starting_structure": "a measured one from the Crystallography Open Database"}, "values": {"gap_slope_with_pressure_meV_per_GPa": null, "gap_slope_with_log_volume_eV": null, "least_direct_gap_slope_with_log_volume_eV": null, "log_moment_slope_with_log_volume": 0.01, "hydrostatic_bulk_modulus_GPa": 43.2}, "ground_state": {"method": "r²SCAN", "program": "dft", "energy_above_hull_meV_per_atom": 0, "band_gap_eV": 0.99, "band_gap_with_spin_orbit_eV": 0.77, "magnetic_order": "ferromagnetic", "kind_of_order_is_decided_in_this_method": false}, "notes_on_the_results": {"notes": ["With 2% less and more volume (steps of 0.02 in ln V), and the shape and atoms relaxed, in the same magnetic order, the pressure changes by +0.90 and −0.83 GPa, which is a bulk modulus of 43.2 GPa. Each 1% of volume changes a by 0.46%, b by 0.31% and c by 0.27%, and the angles too.", "The r²SCAN gap changes by −4 meV when squeezed and by −5 meV when stretched. Those make no single slope. The squeezed side alone gives a dE/d ln V of 0.18 eV and the stretched side −0.23, and neither counts as a result.", "The least direct gap changes by −4 meV when squeezed and by −10 meV when stretched. Those make no single slope. The squeezed side alone gives a dE/d ln V of 0.20 eV and the stretched side −0.48, and neither counts as a result.", "The integral of the spin density's size, which is 0.09 μB per atom, changes by −0.02% when squeezed and by +0.02% when stretched, so d ln m/d ln V is 0.01. The net moment doesn't change.", "The remaining notes are on the crystal's structure and ground state.", "The magnetic order is undecided, since the lowest states are too close to rank with confidence.", "The ground state's band edges weren't searched for again with spin–orbit coupling, so its gap with that may be too wide."]}, "run_times": {"this_property": ["r²SCAN relaxation in a fixed cell, with its SCF unconverged, 6 runs (44 atoms, 60 k-points, spin-polarised): 4.2 to 7.2 min each on 16 vCPUs (AMD EPYC), summing to 33 min.", "r²SCAN relaxation in a fixed cell, 9 runs (44 atoms, 60 k-points, spin-polarised): from 14 min (9 steps) to 85 min (10 steps) on 32 vCPUs, summing to 6.2 h.", "r²SCAN single point with band energies, 3 runs (44 atoms, 60 k-points, spin-polarised): from 68 s to 4.2 min (both of those: bands at 58 k-points) on 16 vCPUs, summing to 7.3 min.", "Together these used 209 vCPU-hours."]}}